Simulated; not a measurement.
{"formula": "SrAuSn", "space_group": "P-6m2", "property": "relaxed structure and formation energy", "method": {"name": "r²SCAN", "program": "dft", "known_error": "On alloys and other crystals with few anions or none in our tests, it missed measured formation enthalpies by 0.05 eV per atom and volumes by 1.5% on average. Its competing phases and elements may have used any of our builds. Put on one zero, their energies agreed within 0.13 meV per atom in nine of ten, but about one magnetic run in fifty ended in another state."}, "notes": ["The values with spin–orbit coupling rest on a further run, with no atom moved. All the others leave it out.", "The hull is built from a list of measured and predicted phases of these elements, in the same method. Most of those were relaxed by a learned potential and then loosely by DFT, which in a few left the potential's cell as it was.", "In our tests the cohesive energies of 22 transition metals missed by 0.4 eV per atom on average, and a compound carries its elements' errors in proportion.", "The states at the Fermi level are averaged over about 0.1 eV.", "The formation energy is relative to fcc Sr (ferromagnetic in r²SCAN, unlike the real metal; the moments lower that metal by about 8 meV per Sr atom), fcc Au and grey Sn.", "r²SCAN puts grey tin, the reference for Sn, about 0.1 eV per atom too far below white tin, the metal (against the real difference in Mehl et al., arXiv:2010.07168). So a metal's formation energy can be about 0.1 eV too high for each Sn atom, as our fit to measured intermetallics also finds, with a wide scatter. That changes its energy above the hull only where elemental Sn is a competing phase."], "structure": {"cell": {"a": 4.825, "c": 4.058}, "sites": [["Sr", "1a", 0, 0, 0], ["Au", "1d", "1/3", "2/3", 0.5], ["Sn", "1f", "2/3", "1/3", 0.5]], "relaxed_in": "r²SCAN", "before_relaxation": {"source": "a calculated one from the Alexandria database", "space_group": "P-6m2", "cell": {"a": 4.919, "c": 3.905}, "sites": [["Sr", "1a", 0, 0, 0], ["Au", "1d", "1/3", "2/3", 0.5], ["Sn", "1f", "2/3", "1/3", 0.5]]}}, "values": {"formation_energy_eV_per_atom": -0.794, "energy_above_hull_meV_per_atom": 21, "cohesive_energy_eV_per_atom": 3.62, "band_gap_eV": 0.0, "states_at_fermi_level_per_eV_per_atom": 0.3, "unenhanced_sommerfeld_coefficient_mJ_per_K2_per_mol_of_atoms": 0.72, "density_g_per_cm3": 8.19, "volume_Å3_per_atom": 27.27, "magnetic_order": "none", "formation_energy_with_spin_orbit_eV_per_atom": -0.801, "band_gap_with_spin_orbit_eV": 0.0, "states_at_fermi_level_with_spin_orbit_per_eV_per_atom": 0.3, "dimensions_of_bonding": 3, "is_polar": false, "nearest_neighbours_Å": {"Au–Sn": 2.79, "Sr–Au": 3.45}, "neighbours": {"Sr": "6 Au at 3.45 Å, 6 Sn at 3.45 Å and 2 Sr at 4.06 Å", "Au": "3 Sn at 2.79 Å and 6 Sr at 3.45 Å", "Sn": "3 Au at 2.79 Å and 6 Sr at 3.45 Å"}, "lowest_mixture_of_other_formulas": [{"formula": "Sr3Au2Sn3", "space_group": "Cmcm", "share_of_atoms": 0.533, "formation_energy_eV_per_atom": -0.777, "structure_is_from": "Alexandria"}, {"formula": "Sr3Au4Sn2", "space_group": "C2/m", "share_of_atoms": 0.3, "formation_energy_eV_per_atom": -0.761, "structure_is_from": "Alexandria"}, {"formula": "SrAu2Sn2", "space_group": "P4/nmm", "share_of_atoms": 0.167, "formation_energy_eV_per_atom": -0.585, "structure_is_from": "the Materials Project"}], "energy_above_that_mixture_meV_per_atom": -54}, "measured": ["Measured on SrSnAu (Pnma): volume 25.91 Å³/atom (diffraction)."], "notes_on_the_results": {"notes": ["DFT reaches this structure both by itself and after a learned potential has taken the relaxation's first steps. No distortion of lower symmetry was looked for, except any that an order of spins or orbitals brings, so the crystal may be unstable against one.", "The crystal lies 21 meV per atom above another structure of this formula, a measured one (COD 1510302) in space group Pnma. That structure has a formation energy of −0.815 eV per atom and 26.5 Å³ per atom, and is listed with 36 atoms in its primitive cell. On its own mesh of k-points, that structure's gap is zero in r²SCAN.", "No lower state came from starting with parallel spins."]}, "run_times": {"relaxation_and_ground_state": ["The learned potential PET-MAD, first guess at the structure, which DFT may not use (3 atoms): 18 s on 4 vCPUs (AMD EPYC).", "r²SCAN single point, 5 runs (3 atoms): from 10 s (150 k-points, spin-polarised) to 20 s (576 k-points, spin-polarised, light settings) on 4 vCPUs (Intel Xeon), summing to 68 s.", "r²SCAN relaxation, 3 runs (3 atoms): from 19 s (252 k-points, 3 steps) to 32 s (576 k-points, 5 steps) on 4 vCPUs (Intel Xeon), summing to 74 s.", "r²SCAN relaxation (3 atoms, 3,136 k-points, 6 steps): 17 s on 16 vCPUs (Intel Xeon).", "r²SCAN single point with band energies (3 atoms, 640 k-points, bands at 224 k-points): 31 s on 4 vCPUs (Intel Xeon).", "r²SCAN single point with density of states (3 atoms, 2,016 k-points): 46 s on 4 vCPUs (Intel Xeon).", "r²SCAN+SOC single point with density of states (3 atoms, 2,016 k-points): 36 s on 16 vCPUs (Intel Xeon).", "Together these used 30 vCPU-minutes."]}}